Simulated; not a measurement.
{"formula": "La5RhS4", "space_group": "I4/mmm", "property": "optical response and colour of a metal", "method": {"name": "r²SCAN+rVV10", "program": "dft", "known_error": "In our tests on 21 metals, its reflectance near 633 nm missed the measured one by 4 percentage points in the median, but by 19 to 28 in copper, TiN and AuAl₂, and in an earlier test by 38 in VN."}, "notes": ["The spectrum is that of independent particles, without local fields or spin–orbit coupling. The free electrons' damping isn't calculated, but taken as 0.1 eV. The transitions between bands are smeared by 0.1 eV, and their lifetimes, which would smooth peaks and dips, are left out.", "A reflectance is a flat surface's at normal incidence, and the colour is that of its mirror reflection in daylight. They and ε are means over polarisations. The film is free-standing and has that mean ε, and the sunlight is AM1.5G. The sphere is far smaller than the wavelength, and a value for a range is a mean over photon energy. The dip is the lowest clear local minimum from 390 to 750 nm, and its place is only rough.", "r²SCAN+rVV10 misplaces the f levels of La, so the transitions from or to them are unreliable.", "The lowest plasmon is taken as the first energy at which ε₁ rises through zero with an ε₂ under 2, or under 5 if that zero is sharp. The strongest peak of energy loss can lie far higher. Over 8 eV ε₁ often grazes zero, so the plasmon can be many eV wide, and another zero could have counted. Its energy hasn't been tested against measurement."], "structure": {"cell": {"a": 4.162, "c": 29.369}, "sites": [["La", "2a", 0, 0, 0], ["La", "4e", 0, 0, 0.2018], ["La", "4e", 0, 0, 0.4018], ["Rh", "2b", 0, 0, 0.5], ["S", "4e", 0, 0, 0.1015], ["S", "4e", 0, 0, 0.3018]], "relaxed_in": "r²SCAN+rVV10", "starting_structure": "a calculated one from the Alexandria database"}, "values": {"unscreened_plasma_energy_of_free_electrons_eV": 3.41, "least_unscreened_plasma_energy_over_polarisations_eV": 2.48, "polarisation_of_plasmon_and_onset": "across c", "lowest_plasmon_eV": 11.62, "interband_onset_eV": null, "reflectance_percent": {"450 nm": 34, "550 nm": 22, "633 nm": 35, "650 nm": 39}, "permittivity_at_633_nm": {"ε1": -1.4, "ε2": 4.1}, "dip_in_reflectance": {"wavelength_nm": 530, "reflectance_percent": 21}, "interband_ε2": {"0.5 eV": 54, "0.75 eV": 27, "1 eV": 16, "1.25 eV": 13, "1.5 eV": 7.5, "2 eV": 3.7, "3 eV": 6.9, "5 eV": 5.3}, "plasmonic_quality_−ε1/ε2_at_633_nm": 0.35, "colour_CIELAB": {"L*": 57, "a*": 17, "b*": -11, "C*": 20}, "sunlight_absorbed_by_an_opaque_piece_percent": 49, "daylight_through_a_10_nm_film_percent": 67, "width_of_hyperbolic_range_eV": 0.0, "absorption_of_a_small_sphere_in_water_um2_per_um3": {"400 to 700 nm": 25, "700 to 1350 nm": 14}, "mean_interband_ε2_from_800_to_2500_nm": 21}, "ground_state": {"method": "r²SCAN+rVV10", "program": "dft", "energy_above_hull_meV_per_atom": 37, "magnetic_order": "none"}, "notes_on_the_results": {"notes": ["The free electrons' plasma energy is 3.41 eV (3.8 across c and 2.5 along c). The plasmon is given for light polarised across c, where the crystal conducts best. That polarisation's ε₁ first rises through zero at 2.18 eV, but with an ε₂ of 3.9 that is too damped to count as a plasmon. With such a loss a zero counts only if its width is under a fifth of its energy, and this one's width is 0.68 eV. The lowest zero that is sharp, or has little loss, is the plasmon at 11.62 eV. By axis, the lowest plasmons are: none under 8 eV (a zero at 2.18 eV is too damped) across c and 1.89 eV (a zero at 0.38 eV is too damped) along c.", "Up to 8 eV, the mean ε₂ of the transitions between bands has local peaks of 8.1 at 2.8 eV and 8.3 at 5.8 eV. For light polarised across c, the ε₂ of the transitions between bands is already over 1 at 0.3 eV, the lowest energy that is looked at, so no onset is given. A clear window, in which it stays under 1 just above the plasmon, is looked for only where the plasmon lies under 5 eV.", "At 633 nm, by axis, ε is −2.7 + 5.0i across c and 1.1 + 2.2i along c. Depending on the polarisation, it reflects 47% across c and 13% along c, a contrast of 33 points by the unrounded values.", "Between 0.5 and 5 eV, a small sphere of it in water absorbs with its most prominent peak at 1.75 eV, where its cross-section for each volume is 36 μm² per μm³ and ε is −2.7 + 3.3i for the polarisation that absorbs most. The sphere's plasmon needs ε₁ near −3.5 and a small ε₂.", "From 1.90 eV to 2.17 eV, ε₁ is negative for one polarisation and positive for another, and that is the widest of several such stretches. But to count as hyperbolic it has to be larger in size than ε₂ in both, and no such range is 0.05 eV wide. Within that stretch it comes nearest at 1.97 eV, where ε is −2.6 + 4.9i across c and 1.3 + 2.2i along c."]}, "run_times": {"this_property": ["r²SCAN+rVV10 single point with independent-particle optics (10 atoms, 256 k-points, 128-point k-mesh for the optics, 186 bands, k·p interpolation between the k-points): 1.9 min on 4 vCPUs (AMD EPYC)."]}}